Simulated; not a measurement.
{"series": "Exchange of hydroxide, oxide or water for H₃PO₄, to give Nb(V) with 1 × phosphate, at a net charge of q", "what_changes": "the net charge q, by protons", "about": "These values are gathered from the members' own records, and the series may have further members that aren't given here. A pair of members is compared in the methods that have both. The methods disagree on it if two put it in opposite orders, each by more than any stated margin, and it's otherwise too close to tell if one is within that margin. Signs are counted likewise. A percentage is null where the mean size is within the margin. Agreement between methods doesn't show that they're right.", "quantities": [{"quantity": "log₁₀ K of exchange, with 12 outer waters", "methods_and_checks": ["Single points in def2-TZVPD and SMD water, with any CCSD(T) in a local approximation (DLPNO) and near its basis limit, on B3LYP-D4's structures and vibrations of the lowest forms that a learned potential proposed, at 25 °C. Any CCSD(T) has ωB97M-V's outer waters. All methods share their arrangements, which scatter by about 6 kJ/mol a solute, so small differences between members may be chance. We found too few measured constants of this sort to check it. As a rough guide, this is the check of our binding constants. Against 553 binding constants that were measured, or follow from measured constants, ωB97M-V's values with 12 outer waters were 2.5 powers of ten off on average (50% of their mean size), with a mean error of +1.8.", "The local approximation can err more for a metal's oxo ions than for other species. On seven such reactions it was within 0.04 eV of canonical CCSD(T) for four, and off by 1.0, 2.2 and 2.3 powers of ten for the rest, the last being for HMnO₄'s pKa with no outer waters, which it puts at −2.0 against the canonical −4.3 (about 50% off)."], "members": [{"member": "q = 0", "note": "[NbO(OH)₃(H₂O)₂] + H₃PO₄ ⇌ [NbO(H₂PO₄)(OH)₂(H₂O)₂] + H₂O.", "ωB97M-V": 4.8, "PBE0-D3(BJ)": 3.3, "r²SCAN-D4": 2.4, "CCSD(T)": 5.3}, {"member": "q = −1", "note": "[NbO(OH)₄(H₂O)]⁻ + H₃PO₄ ⇌ [NbO(HPO₄)(OH)₂(H₂O)]⁻ + 2 H₂O.", "ωB97M-V": 4.6, "PBE0-D3(BJ)": 5.0, "r²SCAN-D4": 2.6, "CCSD(T)": 6.2}], "agreement": {"margin": 0.5, "all methods": {"on_each_member's_sign": {"agree": 2, "disagree": 0}, "on_each_pair's_order": {"agree": 0, "disagree": 0, "too_close_to_tell": 1}}, "PBE0-D3(BJ) against ωB97M-V": {"on_each_member's_sign": {"agree": 2, "disagree": 0}, "on_each_pair's_order": {"agree": 0, "disagree": 0, "too_close_to_tell": 1}, "mean_difference": -0.55, "mean_absolute_difference_as_percent_of_the_mean_size": 20.2, "mean_absolute_difference_in_changes_between_members_as_percent_of_their_mean_size": null}, "r²SCAN-D4 against ωB97M-V": {"on_each_member's_sign": {"agree": 2, "disagree": 0}, "on_each_pair's_order": {"agree": 0, "disagree": 0, "too_close_to_tell": 1}, "mean_difference": -2.2, "mean_absolute_difference_as_percent_of_the_mean_size": 46.8, "mean_absolute_difference_in_changes_between_members_as_percent_of_their_mean_size": null}, "CCSD(T) against ωB97M-V": {"on_each_member's_sign": {"agree": 2, "disagree": 0}, "on_each_pair's_order": {"agree": 0, "disagree": 0, "too_close_to_tell": 1}, "mean_difference": 1.05, "mean_absolute_difference_as_percent_of_the_mean_size": 22.3, "mean_absolute_difference_in_changes_between_members_as_percent_of_their_mean_size": null}}}, {"quantity": "log₁₀ K of exchange, with no outer waters", "methods_and_checks": ["Single points in def2-TZVPD and SMD water, with any CCSD(T) in a local approximation (DLPNO) and near its basis limit, on B3LYP-D4's structures and vibrations of the lowest forms that a learned potential proposed, at 25 °C. Each species' form was chosen by ωB97M-V, allowing for outer waters, and so needn't be its lowest without them, or in another method. We found too few measured constants of this sort to check it. As a rough guide, this is the check of our binding constants. Against 553 binding constants that were measured, or follow from measured constants, ωB97M-V's values with no outer waters were 9.3 powers of ten off on average (185% of their mean size), with a mean error of +9.3.", "The local approximation can err more for a metal's oxo ions than for other species. On seven such reactions it was within 0.04 eV of canonical CCSD(T) for four, and off by 1.0, 2.2 and 2.3 powers of ten for the rest, the last being for HMnO₄'s pKa with no outer waters, which it puts at −2.0 against the canonical −4.3 (about 50% off)."], "members": [{"member": "q = 0", "note": "[NbO(OH)₃(H₂O)₂] + H₃PO₄ ⇌ [NbO(H₂PO₄)(OH)₂(H₂O)₂] + H₂O.", "ωB97M-V": 6.6, "PBE0-D3(BJ)": 6.9, "r²SCAN-D4": 6.3, "LC-ωPBE-D3(BJ)": 7.3, "CCSD(T)": 7.2}, {"member": "q = −1", "note": "[NbO(OH)₄(H₂O)]⁻ + H₃PO₄ ⇌ [NbO(HPO₄)(OH)₂(H₂O)]⁻ + 2 H₂O.", "ωB97M-V": 14.2, "PBE0-D3(BJ)": 14.7, "r²SCAN-D4": 13.7, "LC-ωPBE-D3(BJ)": 15.1, "CCSD(T)": 15.7}], "agreement": {"margin": 0.5, "all methods": {"on_each_member's_sign": {"agree": 2, "disagree": 0}, "on_each_pair's_order": {"agree": 1, "disagree": 0}}, "PBE0-D3(BJ) against ωB97M-V": {"on_each_member's_sign": {"agree": 2, "disagree": 0}, "on_each_pair's_order": {"agree": 1, "disagree": 0}, "mean_difference": 0.4, "mean_absolute_difference_as_percent_of_the_mean_size": 3.8, "mean_absolute_difference_in_changes_between_members_as_percent_of_their_mean_size": 2.6}, "r²SCAN-D4 against ωB97M-V": {"on_each_member's_sign": {"agree": 2, "disagree": 0}, "on_each_pair's_order": {"agree": 1, "disagree": 0}, "mean_difference": -0.4, "mean_absolute_difference_as_percent_of_the_mean_size": 3.8, "mean_absolute_difference_in_changes_between_members_as_percent_of_their_mean_size": 2.6}, "LC-ωPBE-D3(BJ) against ωB97M-V": {"on_each_member's_sign": {"agree": 2, "disagree": 0}, "on_each_pair's_order": {"agree": 1, "disagree": 0}, "mean_difference": 0.8, "mean_absolute_difference_as_percent_of_the_mean_size": 7.7, "mean_absolute_difference_in_changes_between_members_as_percent_of_their_mean_size": 2.6}, "CCSD(T) against ωB97M-V": {"on_each_member's_sign": {"agree": 2, "disagree": 0}, "on_each_pair's_order": {"agree": 1, "disagree": 0}, "mean_difference": 1.05, "mean_absolute_difference_as_percent_of_the_mean_size": 10.1, "mean_absolute_difference_in_changes_between_members_as_percent_of_their_mean_size": 11.8}}}, {"quantity": "the product's shortest bond from the centre to that ligand, in Å", "methods_and_checks": ["B3LYP-D4 in C-PCM water, with no outer waters. Each species' form was chosen by ωB97M-V, allowing for outer waters, and so needn't be its lowest without them, or in another method."], "members": [{"member": "q = 0", "note": "In [NbO(H₂PO₄)(OH)₂(H₂O)₂].", "B3LYP-D4": 2.081}, {"member": "q = −1", "note": "In [NbO(HPO₄)(OH)₂(H₂O)]⁻.", "B3LYP-D4": 2.145}]}]}